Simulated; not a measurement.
{"formula": "C20H36Cl2CuN12O8", "space_group": "P-1", "property": "Bader charges", "method": {"name": "r²SCAN+rVV10, with Bader's analysis of the density", "program": "our DFT code", "known_error": "In our tests on over 100 crystals, our DFT code's and VASP's mean charges of an element differed by 0.01 e in the median, and by about 0.3 e at most, in perchlorates, where our DFT code's match a calculation with all the electrons."}, "notes": ["Sites are numbered by element in the order of the structure's list, and are given only where an element's atoms differ by 0.05 e or more.", "A Bader charge is not an oxidation state: in a salt it's usually smaller, and in an alloy it also counts how the atoms share the space.", "Our own script averages the atoms' charges, and gives any maximum of the density on a bond between two like atoms of a non-metal or metalloid to those atoms.", "The remaining notes are on the crystal's structure and ground state.", "Without a U, the gap in r²SCAN+rVV10 of a compound with moments on an open d shell can be several times too narrow.", "r²SCAN+rVV10 can choose the wrong magnetic order, or give one to a crystal that really has none."], "caution": "The crystal's structure or ground state is in some doubt; see the notes after the results.", "structure": {"cell": {"a": 7.798, "b": 8.112, "c": 12.248, "alpha": 92.48, "beta": 101.83, "gamma": 111.02}, "sites": [["Cu", "1a", 0, 0, 0], ["C", "2i", 0.0952, 0.2159, 0.8028], ["C", "2i", 0.1819, 0.1995, 0.4864], ["C", "2i", 0.1916, 0.3697, 0.2182], ["C", "2i", 0.2135, 0.3245, 0.4005], ["C", "2i", 0.1993, 0.5, 0.0738], ["C", "2i", 0.2603, 0.1576, 0.8073], ["C", "2i", 0.2778, 0.509, 0.4345], ["C", "2i", 0.2964, 0.6265, 0.3565], ["C", "2i", 0.3634, 0.1555, 0.926], ["C", "2i", 0.3669, 0.8225, 0.3824], ["O", "2i", 0.2236, 0.6803, 0.8283], ["O", "2i", 0.2337, 0.7527, 0.6435], ["O", "2i", 0.3855, 0.564, 0.7217], ["O", "2i", 0.4899, 0.128, 0.2097], ["N", "2i", 0.0555, 0.9082, 0.1513], ["N", "2i", 0.1609, 0.3368, 0.1065], ["N", "2i", 0.1734, 0.2556, 0.2939], ["N", "2i", 0.2477, 0.5511, 0.2479], ["N", "2i", 0.2515, 0.0075, 0.9793], ["N", "2i", 0.2518, 0.6353, 0.1547], ["H", "2i", 0.0334, 0.1561, 0.4898], ["H", "2i", 0.0383, 0.2298, 0.7155], ["H", "2i", 0.1205, 0.0243, 0.206], ["H", "2i", 0.1532, 0.8522, 0.1497], ["H", "2i", 0.1441, 0.3477, 0.8502], ["H", "2i", 0.19, 0.5252, -0.0128], ["H", "2i", 0.2099, 0.0819, 0.4635], ["H", "2i", 0.2133, 0.0264, 0.7584], ["H", "2i", 0.2304, 0.8897, 0.9346], ["H", "2i", 0.2679, 0.2645, 0.5697], ["H", "2i", 0.266, 0.876, 0.3383], ["H", "2i", 0.3114, 0.5588, 0.5226], ["H", "2i", 0.3316, 0.0146, 0.0576], ["H", "2i", 0.3604, 0.2524, 0.7678], ["H", "2i", 0.3919, 0.8569, 0.4727], ["H", "2i", 0.3937, 0.2795, 0.9789], ["H", "2i", 0.4983, 0.145, 0.9241], ["H", "2i", 0.4967, 0.8867, 0.3542], ["Cl", "2i", 0.3383, 0.7167, 0.7455]], "relaxed_in": "r²SCAN+rVV10", "starting_structure": "a measured one from the Crystallography Open Database"}, "values": {"mean_charges_e": {"Cu": 1.07, "C": 0.44, "O": -1.06, "N": -1.09, "H": 0.14, "Cl": 3.3}, "charges_of_unlike_sites_e": {"C1": 0.35, "C2": -0.02, "C3": 1.59, "C4": 0.63, "C5": 1.07, "C6": 0.02, "C7": 0.03, "C8": 0.43, "C9": 0.34, "C10": -0.01, "N1": -1.15, "N2": -1.25, "N3": -1.31, "N4": -0.94, "N5": -1.13, "N6": -0.74, "H1": 0.06, "H2": 0.0, "H3": 0.45, "H4": 0.42, "H5": 0.03, "H6": 0.13, "H7": 0.03, "H8": 0.03, "H9": 0.44, "H10": 0.05, "H11": 0.05, "H12": 0.13, "H13": 0.43, "H14": 0.03, "H15": 0.06, "H16": 0.03, "H17": 0.03, "H18": 0.08}, "mean_basin_volumes_Å3": {"Cu": 10.8, "C": 8.6, "O": 17.0, "N": 13.1, "H": 5.6, "Cl": 5.5}}, "ground_state": {"method": "r²SCAN+rVV10", "program": "our DFT code", "energy_above_hull_meV_per_atom": 393, "magnetic_order": "ferromagnetic", "kind_of_order_is_decided_in_this_method": false}, "notes_on_the_results": {"notes": ["The basins leave out 2% of the cell, where the density is under 0.001 electrons per bohr³.", "The remaining notes are on the crystal's structure and ground state.", "Its volume ends 8% smaller than in the measured structure from which it began. The calculation leaves out thermal and zero-point expansion.", "The magnetic order is undecided, since the lowest states are too close to rank with confidence. The spins lie 7.8 Å or more apart and hardly couple, so they would be paramagnetic at all but the lowest temperatures.", "The gap depends on the order: in r²SCAN+rVV10 and on the same k-points, another state, with opposed spins and no net moment, has a gap that is 0.09 eV wider."]}, "run_times": {"this_property": ["Our DFT code, r²SCAN+rVV10 single point with Bader charges (79 atoms, 72 k-points, spin-polarised): 5.2 min on 16 vCPUs (Intel Xeon)."]}}